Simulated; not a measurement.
{"series": "A molecule parts over two of the surface's atoms (the etchant: X₂; the proton's relay: none; the surface: bare GaSb(110); the earlier steps: 2 × X₂ on one Ga; the atoms to which its halves are drawn: Ga and Sb)", "what_changes": "the halogen X", "about": "These values are gathered from the members' own records, and the series may have further members that aren't given here. A pair of members is compared in the methods that have both. The methods disagree on it if two put it in opposite orders, each by more than any stated margin, and it's otherwise too close to tell if one is within that margin. Signs are counted likewise. A percentage is null where the mean size is within the margin. Agreement between methods doesn't show that they're right.", "quantities": [{"quantity": "the reaction energy, in eV", "methods_and_checks": ["Plane-wave PAW DFT on slabs in VASP 6.6.1, with no zero-point terms. A learned potential proposed the structures, r²SCAN+rVV10 converged them, and any other method is a single point on those. This sort of step hasn't been checked against measurements. Where 17 saddles from the same search were set against experiments, mostly for small molecules on silicon and metals, r²SCAN+rVV10's energy from the gas was off by 0.38 eV on average (70% of their mean size), and too low in 16. These checks, and any counts of repeated searches, are from calculations in our DFT code, another code. The quickest 26 of 28 steps that were searched afresh in both codes had the same sort of outcome, though in one a search found only a part of the path. Their r²SCAN+rVV10 barriers and other energies differed by a mean 0.018 eV (under 2%), and by at most 0.05 eV but for two reaction energies (0.13 and 0.28 eV), whose searches probably found different products. The other 2 weren't compared. RPBE has no dispersion term, so can put a state that dispersion binds, as it does a large adsorbed molecule, far too high. The methods' agreement is therefore also counted without it."], "members": [{"member": "F", "note": "Its own record lists a doubt. Its path ends as *GaF₃–F + F (on 1 Ga and 1 Sb).", "r²SCAN+rVV10": -6.27, "HSE06-D3(BJ)": -5.96, "rev-vdW-DF2": -5.88, "RPBE": -5.14}, {"member": "Br", "note": "Its own record lists a doubt. In its path's product the new halogen also bridges to a second cation, Ga51. Its path ends as *GaBr₂–Br + Br (on 1 Sb), where Br65 is shared with Ga51.", "r²SCAN+rVV10": -3.19, "HSE06-D3(BJ)": -3.25, "rev-vdW-DF2": -3.07, "RPBE": -2.32}], "agreement": {"margin": 0.03, "all methods but RPBE": {"on_each_member's_sign": {"agree": 2, "disagree": 0}, "on_each_pair's_order": {"agree": 1, "disagree": 0}}, "all methods": {"on_each_member's_sign": {"agree": 2, "disagree": 0}, "on_each_pair's_order": {"agree": 1, "disagree": 0}}, "HSE06-D3(BJ) against r²SCAN+rVV10": {"on_each_member's_sign": {"agree": 2, "disagree": 0}, "on_each_pair's_order": {"agree": 1, "disagree": 0}, "mean_difference": 0.125, "mean_absolute_difference_as_percent_of_the_mean_size": 3.9, "mean_absolute_difference_in_changes_between_members_as_percent_of_their_mean_size": 12.0}, "rev-vdW-DF2 against r²SCAN+rVV10": {"on_each_member's_sign": {"agree": 2, "disagree": 0}, "on_each_pair's_order": {"agree": 1, "disagree": 0}, "mean_difference": 0.255, "mean_absolute_difference_as_percent_of_the_mean_size": 5.4, "mean_absolute_difference_in_changes_between_members_as_percent_of_their_mean_size": 8.8}, "RPBE against r²SCAN+rVV10": {"on_each_member's_sign": {"agree": 2, "disagree": 0}, "on_each_pair's_order": {"agree": 1, "disagree": 0}, "mean_difference": 1.0, "mean_absolute_difference_as_percent_of_the_mean_size": 21.1, "mean_absolute_difference_in_changes_between_members_as_percent_of_their_mean_size": 8.4}}}]}